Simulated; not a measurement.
{"film": "amorphous In–Ga–Zn oxide (In:Ga:Zn = 2:1:2)", "defect": "one added H", "method": "Plane-wave PAW DFT in VASP 6.6.1, with the potentials In_d, Ga_d_GW, Zn, O and H, at 450 eV, in a periodic amorphous cell of about 72 metal atoms, made self-consistent at the one k-point (¼, ¼, ¼). Each run begins with a rough one in PBEsol, which in a charged cell gives a BRMIX warning, as it starts from neutral atoms. Every run is a single point at a structure that r²SCAN relaxed in our DFT code, in a cell that a learned potential had quenched. A defect's structure is a minimum from a search about one site. It needn't be the lowest there, nor its charge the stable one. The cell has one defect for about 100 O, and a uniform background cancels any charge. Its O are matched to the perfect film's by the least movement, which also names any vacant site, and a distance from the defect is from the nearest of that site and its H. r²SCAN and LAK are meta-GGAs, and HSE06 is a screened hybrid. A shift is a core electron's binding energy, as XPS sees it, less its element's mean in the perfect cell. An initial-state shift has no hole, and is that of the depth of r²SCAN's 1s level, for the metals too. A shift with the hole comes from the cost in total energy of taking an electron from one atom's O 1s, In 3d, Ga 2p or Zn 2p shell and out of the cell, while the valence electrons relax, without spin, and the atoms and the other core electrons are held. That cost less the 1s level's depth is set against its mean over eight O, or two atoms of that metal, drawn at random from the perfect cell, and the difference is added to the initial-state shift. A defect's cell is aligned with the perfect one on the levels of the half of the atoms that lie furthest from the defect. The atoms described are any hydroxyl's O, the nearest metal to any H on metal and, where electrons are trapped, the nearby metal or pair of metals whose spheres gain most s electrons in r²SCAN. Beside an H, those must also match the metals that hold the electrons in our DFT code. If that leaves no O or no metal, the most changed one is added, which is that within 4 Å whose 1s level the defect moves most, up or down. In, Ga and Zn count as bonded to O within 2.65, 2.35 and 2.5 Å, and to H within 2.45, 2.2 and 2.25, and H to O within 1.3.", "film's_making": "The film is modelled by 7 cubic, periodic and stoichiometric cells of 161 atoms, with no surface and no hydrogen of their own. A learned potential cooled each from a melt, at 10 K/ps from 1,900 to 700 K, at no pressure. 1 more of this film's cells was dropped for beginning to crystallise. r²SCAN relaxed the cells to zero pressure, though a cube keeps a shear stress of about 1 GPa, and aged them: it put a vacancy (neutral, and +2) or a proton at each O, or a hydride beside each metal atom, relaxed, undid that and relaxed again, and kept any form that was over 0.04 eV lower with no O–O or metal–metal bond. A wider search can still find lower ones. A sputtered or ALD film isn't made so, and its structure may differ.", "known_errors": "An initial-state shift can have the wrong sign beside a defect: in our first 450 or so defects, r²SCAN's hole added 0.4 to 1.0 eV at a hydroxyl, and took 0.3 to 1.0 eV from a metal with trapped electrons, 0.2 ± 0.1 from a hydride's metal and 0.1 ± 0.2 from an O beside a vacancy. Beside a charged defect that was alone, with no free carriers, the shifts would be roughly 0.2 eV higher for each positive charge and lower for each negative one, which can be 100% of them, and that isn't added. The few drawn atoms leave the zero of the shifts with a hole unsure by about 0.04 eV, or 8% of a shift of 0.5 eV. In five defects' cells, a cutoff of 600 eV or four k-points moved r²SCAN's shifts by at most 0.01 eV, or 2% of their mean size. Between gases, such shifts were within about 5% of those of PySCF with all electrons, though each metal had only two or three gases. No larger cell was tried, and no second code has repeated a film.", "lab_check": "Against hydroxyls' measured O 1s shifts in eight crystalline hydroxides and oxyhydroxides, r²SCAN's were 14% (0.16 eV) off on average, mostly too small, which passes our bar of 25%. LAK's and HSE06's were 12% off. In amorphous InGaZnO₄, ZnGa₂O₄ and ZnAl₂O₄, seven separations of O 1s from a metal's line, less the same in that metal's own oxide, were 92% (0.23 eV) off in r²SCAN, which misses that bar, though the sources themselves scatter by 0.1 to 0.3 eV. The shifts of metal–metal bonds in GaSe and InSe had the right sign and were 33% too small, but are too few for a test. No shift at a vacancy or a hydride was checked.", "series": "XPS shifts: added H atoms in amorphous In–Ga–Zn oxide (In:Ga:Zn = 2:1:2)", "cell": {"name": "cell 5, site 157", "atoms_with_no_defect": "In28 Ga14 Zn28 O91", "side_Å": 12.76, "film's_density_g/cm³": 6.03}, "charge": "+1", "hydrogen_is": "a hydroxyl", "atoms_within_4_Å_of_the_defect_or_described_below,_by_their_numbers_in_this_cell,_xyz_in_Å": "H 161: 0.00 0.00 0.00; O 98: -1.02 0.05 0.15; O 138: 1.47 -0.05 -0.06; In 9: 1.65 1.63 1.19; In 13: -1.96 -1.16 -1.47; Ga 39: -2.16 1.66 -0.06; In 7: -1.37 0.19 2.43; O 140: -0.16 2.00 2.09; In 12: 2.13 0.44 -2.01; O 157: 0.68 1.90 -2.23; In 18: 2.60 -1.89 0.23; O 76: -2.68 0.92 -1.66; O 112: -0.82 -3.03 -1.19; O 79: -0.10 -1.24 3.29; O 91: -2.93 1.33 1.60; O 119: 1.41 -3.15 1.32; O 111: -2.84 -1.60 1.74; O 152: 2.57 0.77 2.77; O 74: -1.16 -1.43 -3.42; O 135: 3.06 -1.54 -1.85; O 78: 2.20 3.25 0.10", "atoms": [{"line": "O 1s of atom 98", "is": "a hydroxyl's O", "neighbours_(and_how_many_O_each_metal_has)": "Ga at 1.98 Å (4 O), In at 2.24 Å (5 O), In at 2.31 Å (6 O); H at 1.031 Å", "from_the_defect_Å": 1.03, "in_the_perfect_film": "Ga at 1.89 Å (4 O), In at 2.20 Å (5 O), In at 2.23 Å (6 O), In at 2.35 Å (5 O)", "moved_from_there_Å": 0.35, "initial-state_shift_in_r²SCAN_eV": 0.79, "of_which_the_change_from_the_perfect_film_eV": 0.78, "shift_with_the_hole_eV": {"r²SCAN": 1.25, "LAK": 1.36, "HSE06": 1.29}}, {"line": "Ga 2p of atom 39", "is": "the most changed metal within 4 Å", "neighbours": "O at 1.84, 1.85, 1.86 and 1.98 Å; nearest metal In at 2.99 Å", "from_the_defect_Å": 2.72, "in_the_perfect_film": "O at 1.84, 1.86, 1.87 and 1.89 Å; nearest metal In at 2.96 Å", "moved_from_there_Å": 0.11, "initial-state_shift_in_r²SCAN_eV": 0.32, "of_which_the_change_from_the_perfect_film_eV": 0.37, "shift_with_the_hole_eV": {"r²SCAN": 0.38, "LAK": 0.38, "HSE06": 0.41}}], "other_atoms_within_4_Å": {"columns": "the atom (and its neighbours), its distance from the defect in Å, its initial-state shift in r²SCAN, and the change in that from the perfect film, in eV", "rows": ["O 138 (In3) 1.47 0.26 0.58", "In 9 (4 O, was 5 O) 2.61 0.15 0.34", "In 13 (5 O) 2.71 0.34 -0.09", "In 7 (6 O) 2.79 0.09 0.09", "O 140 (In2Ga) 2.90 -0.02 0.38", "In 12 (5 O) 2.96 -0.11 0.11", "O 157 (InGaZn) 3.01 0.25 0.06", "In 18 (5 O) 3.22 0.08 0.23", "O 76 (In2Ga) 3.29 -0.11 0.14", "O 112 (In2Zn) 3.36 -0.11 0.09", "O 79 (In2Zn, was In2GaZn) 3.52 -0.35 -0.18", "O 91 (InGaZn) 3.59 -0.14 0.13", "O 119 (In3Zn) 3.69 -0.09 0.06", "O 111 (InGa2) 3.69 0.13 -0.10", "O 152 (In2Zn2, was In2Zn) 3.86 -0.08 0.40", "O 74 (In2Ga) 3.89 0.14 -0.20", "O 135 (In4) 3.89 0.03 0.17", "O 78 (In2Zn) 3.93 0.32 0.20"]}, "initial-state_shifts_in_r²SCAN_of_the_cell's_90_O_other_than_a_hydroxyl's": {"mean_change_from_the_perfect_film_of_the_13_within_4_Å_eV": 0.13, "greatest_eV": {"here": 1.18, "at_the_same_sites_in_the_perfect_film": 1.16}, "number_over_+0.8_eV": {"here": 2, "at_the_same_sites_in_the_perfect_film": 4}}, "rough_addition_to_the_shifts_beside_the_defect_if_it_were_alone,_with_no_background_or_free_carriers,_as_a_point_charge_in_the_film's_calculated_static_permittivity_eV": 0.2, "mean_seconds_for_one_hole_on_16_vCPUs,_with_the_last_two_starting_from_r²SCAN's_orbitals": {"the start in PBEsol": 260, "r²SCAN": 406, "LAK": 528, "HSE06": 2487}, "run_times": ["r²SCAN ground state, with core levels and field gradients, in VASP, 2 runs (161 to 162 atoms): 564 to 596 s each on 16 vCPUs (AMD EPYC).", "single points with a core hole in r²SCAN, then LAK, then HSE06, in VASP, 2 runs (162 atoms): 3,026 to 4,342 s each on 16 vCPUs (Intel Xeon).", "LAK ground state, with core levels and field gradients, in VASP (162 atoms): 589 s on 16 vCPUs (Intel Xeon).", "HSE06 ground state, with core levels and field gradients, in VASP (162 atoms): 3,615 s on 16 vCPUs (AMD EPYC)."]}